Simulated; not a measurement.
{"material": "amorphous SiO₂/largely crystalline HfO₂ with an oxide layer of 75% Rb and 25% Ge", "family": "dipole layers between amorphous silica and largely crystalline hafnia", "design": {"dopant": "Rb", "codopant": "Ge", "share": 25}, "added_cations_1e14_per_cm2": {"Ge": 1.81, "Rb": 5.44}, "method": "Learned potentials made this structure. NEP89 quenched the two films, and PET-MAD relaxed them, and then, with every mass set to 25 u, melted the middle of the stack at 5000 K, held it at 3200 K for 4.5 ps, cooled it to 1400 K in 9 ps and then to 100 K, and relaxed it. r²SCAN at 500 eV (PAW, Γ point, dipole correction) then relaxed it for up to 12 steps, towards 0.12 eV/Å. Atoms tagged 0 stayed where the potentials put them, and those tagged 2 moved as one body. The undoped stacks' and crystalline oxides' values were calculated beforehand in the DFT code, with the same PAW files. A threshold shift is the vacuum step of a blank, which is the same stack with a layer of HfO₂, less this stack's.", "check_against_measurements": "This method missed its check: for six elements, differences between mean shifts were 0.32 V off, where 0.25 was allowed and predicting no change gives 0.44. That supports a large change's direction, and not its size. The other quantities are unchecked. No measured shift was compared for Ge. No measured shift was compared for Rb.", "limits": "There is no silicon channel, gate metal or fixed charge, and the layer was put at the interface by hand. The potentials have no explicit long-range electrostatics. PET-MAD's energies favour large dipoles more than r²SCAN's do, so it probably exaggerates differences between layers. The slab's free faces can set its gap. The melt's height is fixed by an assumed volume for each oxide, which the added thickness mostly repeats.", "note": "This is one small glass. Its step scatters from glass to glass by 0.6 to 1.2 V, depending on the layer, so only the mean of many is a prediction. A state's shares are as the DFT code divides it among the atoms, and another division would give other shares.", "zero_of_the_shifts": "The blank only adds HfO₂ to HfO₂, which should shift nothing, yet its vacuum step lies 0.26 ± 0.05 V from that of the stack with no layer, for an unknown cause. So the zero of these shifts is unsure by about that much, and those from the blank were mostly more negative than the measured ones.", "threshold_shift_of_all_cells_V": {"mean": -1.638, "standard_error": 0.102, "cells": 123, "mean_from_the_stack_with_no_layer": -1.373}, "r2SCAN": {"vacuum_step_hafnia_less_silica_eV": 0.569, "slab_gap_eV": 3.368, "highest_filled_state_shares": {"Si": 0.0, "O": 0.93, "Hf": 0.06, "Ge": 0.0, "Rb": 0.0}, "lowest_empty_state_shares": {"Si": 0.19, "O": 0.7, "Hf": 0.01, "Ge": 0.02, "Rb": 0.08}, "threshold_shift_V": -2.971, "largest_force_left_eV_per_angstrom": 0.115, "dopants": {"Ge": {"effective_coordination_number": 3.96, "oxygen_bond_angstrom": 1.755, "share_of_its_oxygens_on_Si": 0.29, "share_of_its_oxygens_on_Hf": 0.57}, "Rb": {"effective_coordination_number": 5.38, "oxygen_bond_angstrom": 2.919, "share_of_its_oxygens_on_Si": 0.63, "share_of_its_oxygens_on_Hf": 0.43}}, "Si_O_Si_bridges": 44, "oxygens_on_one_Si": 8, "O_O_bonds": 0}, "structure_from_the_learned_potentials": {"cell_angstrom": [10.5, 10.5, 29.0], "elements": "Si O O O O O Si Si Si O O Si O O O O Si O Si O O Si Si O O O Si O O Si O O Si Si O Si O Si O O Si Si Si O O O O O Si O O O O O O O O O Si O O O Si O Si O Si O O O Si O Hf Hf Hf O O O O O O O O O O O O Hf Hf Hf O O Hf Hf Hf O Hf Hf O Hf Hf O O O O O Hf O O O Hf Hf O Hf O O O Hf O Hf O O O O O O O O Hf O O O O O O Hf Hf Hf O Hf O O O O Ge Rb O Rb O O Rb O Ge Rb O O Rb O Rb", "tags": "111000101110100101011000000101000111100011001001010100101011011010010101222211222112211111121122212121211122111121112212211112222212212122211122111111111111111", "positions_angstrom": [[9.473, 4.363, 11.002], [9.158, 5.245, 9.681], [4.464, 10.082, 9.867], [1.648, 9.165, 5.489], [3.771, 7.743, 5.111], [7.476, 1.032, 5.752], [4.362, 3.859, 12.551], [8.667, 5.42, 8.165], [7.791, 5.42, 15.721], [10.218, 1.026, 12.692], [6.621, 4.027, 10.242], [5.131, 8.196, 5.898], [7.81, 6.466, 14.45], [7.151, 5.95, 8.045], [3.136, 3.356, 7.054], [6.842, 6.641, 10.835], [9.757, 3.975, 6.142], [9.112, 5.601, 16.619], [4.71, 3.02, 7.026], [4.787, 2.688, 11.449], [1.951, 4.23, 9.324], [0.182, 9.459, 6.105], [2.316, 7.725, 5.807], [6.136, 0.165, 7.774], [9.752, 8.157, 5.767], [8.655, 4.036, 7.331], [6.038, 0.501, 6.214], [2.54, 9.139, 11.716], [9.465, 2.635, 5.337], [1.796, 3.976, 10.947], [4.958, 1.707, 6.088], [1.26, 6.576, 5.388], [10.224, 6.617, 5.952], [3.808, 8.895, 10.845], [4.159, 3.527, 14.105], [5.699, 2.699, 10.07], [5.596, 4.962, 12.471], [5.891, 5.716, 7.056], [1.317, 1.88, 8.356], [0.708, 3.971, 6.86], [5.99, 10.385, 9.378], [6.821, 5.144, 11.423], [0.189, 0.71, 8.514], [9.818, 6.382, 7.524], [7.618, 8.407, 12.604], [0.458, 9.828, 7.68], [9.933, 0.17, 5.389], [6.486, 1.276, 10.115], [9.016, 1.282, 6.105], [1.537, 2.404, 11.22], [6.062, 6.858, 5.882], [0.02, 0.443, 10.086], [9.345, 1.273, 7.726], [4.539, 5.926, 7.948], [3.526, 7.636, 9.767], [2.402, 7.455, 7.417], [0.476, 4.833, 11.446], [9.585, 5.311, 5.214], [0.094, 1.595, 11.301], [3.032, 4.527, 11.84], [4.741, 8.423, 7.468], [5.097, 8.391, 11.757], [7.432, 8.067, 14.256], [5.104, 2.772, 8.57], [6.645, 8.182, 11.328], [5.697, 9.625, 5.391], [1.774, 3.389, 7.925], [9.504, 2.766, 10.772], [5.662, 4.224, 6.456], [8.29, 4.759, 12.049], [3.788, 7.325, 8.224], [6.932, 9.203, 10.058], [4.426, 4.518, 23.449], [7.926, 9.77, 23.468], [6.176, 1.853, 22.353], [7.926, 0.738, 22.075], [2.612, 7.341, 20.171], [7.864, 7.198, 18.348], [6.178, 8.476, 23.837], [4.427, 3.265, 21.864], [7.93, 8.52, 21.882], [8.668, 8.953, 14.95], [2.872, 5.423, 16.361], [6.174, 5.665, 23.882], [6.173, 0.419, 23.889], [4.13, 10.187, 18.067], [6.102, 2.206, 20.215], [9.831, 0.774, 18.475], [4.438, 8.916, 19.673], [4.063, 3.824, 16.276], [6.124, 7.334, 20.236], [4.426, 0.737, 22.067], [9.779, 6.235, 18.438], [0.811, 3.617, 19.738], [4.426, 9.772, 23.464], [0.926, 0.739, 22.068], [0.926, 4.519, 23.455], [7.849, 3.241, 19.797], [4.428, 8.517, 21.881], [2.624, 0.843, 18.508], [7.924, 4.517, 23.453], [6.383, 5.581, 16.509], [2.676, 0.422, 23.885], [9.641, 9.857, 19.925], [6.222, 9.818, 19.829], [0.847, 2.176, 18.403], [2.678, 7.108, 22.362], [9.672, 3.226, 23.828], [9.576, 2.068, 20.222], [1.017, 10.142, 18.203], [4.485, 3.497, 19.834], [2.638, 6.043, 18.395], [9.679, 8.478, 23.838], [7.845, 8.762, 19.729], [9.415, 4.611, 19.677], [0.945, 7.422, 18.146], [7.927, 5.993, 22.069], [9.675, 1.856, 22.357], [4.412, 4.714, 18.189], [9.678, 7.109, 22.363], [2.678, 5.666, 23.882], [2.967, 2.098, 20.09], [2.66, 9.923, 20.118], [8.29, 2.411, 17.906], [2.659, 4.615, 19.949], [2.677, 3.226, 23.82], [0.921, 3.266, 21.871], [9.677, 0.421, 23.889], [2.676, 1.855, 22.351], [7.926, 3.266, 21.868], [5.713, 2.748, 16.821], [9.676, 5.666, 23.883], [0.928, 5.99, 22.068], [4.371, 7.367, 18.235], [0.926, 8.516, 21.881], [0.99, 8.724, 19.763], [0.926, 9.773, 23.464], [6.177, 7.108, 22.361], [6.175, 3.224, 23.822], [6.035, 6.238, 18.452], [6.414, 4.658, 19.652], [7.873, 3.792, 15.262], [4.427, 5.991, 22.064], [2.676, 8.478, 23.835], [7.346, 2.533, 16.413], [0.444, 3.417, 15.831], [9.762, 7.333, 20.215], [4.679, 0.199, 15.535], [9.932, 0.695, 16.308], [3.085, 2.298, 16.956], [3.982, 6.931, 14.193], [8.222, 9.916, 17.818], [8.492, 10.25, 16.119], [0.849, 9.637, 14.126], [6.034, 8.514, 14.781], [7.337, 0.984, 15.524], [0.546, 7.861, 10.074], [0.886, 4.926, 18.206], [7.569, 1.486, 12.814]]}, "structure_after_r2SCAN": {"cell_angstrom": [10.5, 10.5, 29.0], "elements": "Si O O O O O Si Si Si O O Si O O O O Si O Si O O Si Si O O O Si O O Si O O Si Si O Si O Si O O Si Si Si O O O O O Si O O O O O O O O O Si O O O Si O Si O Si O O O Si O Hf Hf Hf O O O O O O O O O O O O Hf Hf Hf O O Hf Hf Hf O Hf Hf O Hf Hf O O O O O Hf O O O Hf Hf O Hf O O O Hf O Hf O O O O O O O O Hf O O O O O O Hf Hf Hf O Hf O O O O Ge Rb O Rb O O Rb O Ge Rb O O Rb O Rb", "tags": "111000101110100101011000000101000111100011001001010100101011011010010101222211222112211111121122212121211122111121112212211112222212212122211122111111111111111", "positions_angstrom": [[9.526, 4.328, 10.993], [9.197, 5.181, 9.656], [4.474, 10.08, 9.872], [1.648, 9.165, 5.489], [3.771, 7.743, 5.111], [7.476, 1.032, 5.752], [4.383, 3.93, 12.397], [8.667, 5.42, 8.165], [7.592, 5.57, 15.318], [10.448, 0.957, 12.695], [6.716, 3.987, 10.208], [5.131, 8.196, 5.898], [7.672, 6.647, 14.064], [7.151, 5.95, 8.045], [3.136, 3.356, 7.054], [6.963, 6.607, 10.749], [9.757, 3.975, 6.142], [8.912, 5.752, 16.203], [4.71, 3.02, 7.026], [4.796, 2.714, 11.358], [1.929, 4.271, 9.275], [0.182, 9.459, 6.105], [2.316, 7.725, 5.807], [6.136, 0.165, 7.774], [9.752, 8.157, 5.767], [8.655, 4.036, 7.331], [6.038, 0.501, 6.214], [2.657, 9.148, 11.802], [9.465, 2.635, 5.337], [1.836, 4.024, 10.892], [4.958, 1.707, 6.088], [1.26, 6.576, 5.388], [10.224, 6.617, 5.952], [3.855, 8.874, 10.848], [4.073, 3.542, 13.896], [5.754, 2.693, 10.039], [5.634, 4.996, 12.372], [5.891, 5.716, 7.056], [1.317, 1.88, 8.356], [0.708, 3.971, 6.86], [5.981, 10.372, 9.348], [6.901, 5.124, 11.382], [0.189, 0.71, 8.514], [9.818, 6.382, 7.524], [7.741, 8.57, 12.323], [0.458, 9.828, 7.68], [9.933, 0.17, 5.389], [6.507, 1.253, 10.074], [9.016, 1.282, 6.105], [1.649, 2.445, 11.182], [6.062, 6.858, 5.882], [0.08, 0.447, 10.089], [9.345, 1.273, 7.726], [4.539, 5.926, 7.948], [3.513, 7.65, 9.759], [2.402, 7.455, 7.417], [0.514, 4.833, 11.444], [9.585, 5.311, 5.214], [0.247, 1.587, 11.314], [3.107, 4.648, 11.655], [4.741, 8.423, 7.468], [5.185, 8.318, 11.651], [7.494, 8.277, 13.972], [5.104, 2.772, 8.57], [6.709, 8.154, 11.155], [5.697, 9.625, 5.391], [1.774, 3.389, 7.925], [9.604, 2.728, 10.808], [5.662, 4.224, 6.456], [8.353, 4.744, 12.03], [3.788, 7.325, 8.224], [6.94, 9.146, 9.866], [4.22, 4.728, 22.996], [7.721, 9.981, 23.014], [5.97, 2.064, 21.9], [7.72, 0.949, 21.622], [2.419, 7.545, 19.703], [7.662, 7.401, 17.898], [5.972, 8.686, 23.384], [4.222, 3.475, 21.412], [7.724, 8.73, 21.429], [8.748, 9.119, 14.658], [2.658, 5.569, 15.934], [5.968, 5.876, 23.429], [5.967, 0.63, 23.436], [3.864, 10.325, 17.555], [5.908, 2.414, 19.767], [9.628, 1.002, 18.072], [4.216, 9.097, 19.2], [3.868, 3.985, 15.946], [5.895, 7.54, 19.769], [4.22, 0.948, 21.614], [9.574, 6.437, 18.005], [0.593, 3.825, 19.304], [4.22, 9.982, 23.011], [0.72, 0.949, 21.615], [0.72, 4.73, 23.002], [7.646, 3.467, 19.366], [4.223, 8.728, 21.428], [2.408, 1.013, 18.086], [7.719, 4.728, 23.0], [6.165, 5.79, 16.049], [2.47, 0.632, 23.432], [9.441, 10.075, 19.506], [5.994, 10.01, 19.345], [0.661, 2.369, 17.987], [2.472, 7.318, 21.909], [9.467, 3.436, 23.375], [9.379, 2.291, 19.778], [0.791, 10.329, 17.726], [4.292, 3.671, 19.403], [2.426, 6.226, 17.976], [9.473, 8.688, 23.385], [7.632, 8.972, 19.282], [9.207, 4.828, 19.239], [0.737, 7.623, 17.688], [7.721, 6.204, 21.616], [9.47, 2.067, 21.904], [4.21, 4.939, 17.79], [9.472, 7.319, 21.91], [2.472, 5.877, 23.429], [2.802, 2.282, 19.642], [2.441, 10.123, 19.67], [8.12, 2.629, 17.487], [2.442, 4.804, 19.511], [2.472, 3.437, 23.367], [0.716, 3.476, 21.418], [9.472, 0.632, 23.436], [2.47, 2.065, 21.898], [7.72, 3.476, 21.414], [5.537, 2.946, 16.521], [9.47, 5.877, 23.43], [0.722, 6.201, 21.616], [4.163, 7.559, 17.734], [0.721, 8.727, 21.428], [0.769, 8.925, 19.313], [0.72, 9.983, 23.01], [5.971, 7.319, 21.908], [5.969, 3.434, 23.369], [5.832, 6.451, 18.015], [6.232, 4.869, 19.188], [7.646, 3.961, 14.849], [4.222, 6.201, 21.611], [2.47, 8.689, 23.382], [7.145, 2.715, 16.022], [0.266, 3.637, 15.398], [9.562, 7.546, 19.757], [4.494, 0.48, 15.045], [9.682, 0.981, 15.92], [2.875, 2.454, 16.55], [4.074, 7.271, 14.275], [8.021, 10.113, 17.42], [8.294, 10.451, 15.742], [1.018, 9.842, 14.646], [6.166, 8.916, 14.496], [7.123, 1.166, 15.137], [0.417, 8.045, 10.661], [0.674, 5.127, 17.768], [7.752, 1.019, 12.532]]}, "run_times": ["melt and quench of 2 cells with the learned potential PET-MAD, 64 runs (159 atoms): 2,054 to 6,371 s each on 4 vCPUs (AMD EPYC, Intel Xeon).", "r²SCAN relaxation, 125 runs (159 atoms): 105 to 773 s each on 16 vCPUs (AMD EPYC, Intel Xeon).", "HSE06 single point, 4 runs (159 atoms): 440 to 1,208 s each on 16 vCPUs (AMD EPYC, Intel Xeon)."]}